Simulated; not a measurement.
{"formula": "Na5Pr4Ge4O16F", "space_group": "I-4", "property": "effective masses", "method": {"name": "r²SCAN without spin–orbit coupling or phonons, as the bare bands' conductivity masses, averaged over each edge's carriers at 300 K", "program": "Our DFT code and BoltzTraP2 26.3.1"}, "notes": ["A carrier's mass is the harmonic mean over directions.", "The distance to the next band is the least at one k-point, among the states within 0.1 eV of the edge.", "Real 4f levels, which are left out, can lie within the gap, and then take the place of a band edge.", "Values are capped at 50 mₑ. A heavier mass is only rough, and the interpolation's noise can make it far too light.", "The remaining notes are on the crystal's structure and ground state.", "Pr is calculated as trivalent, with its 4f electrons held in the core, so their moment and levels are left out. Its PAW file is pslibrary's, regenerated with an added f projector that was set by agreement with VASP.", "Pr's filled 4f level can really lie above the anions' bands, and narrow the gap greatly.", "The gap in r²SCAN is usually too narrow, unless a real 4f level lies inside it."], "caution": "Some of these results are doubtful; see the notes after them.", "structure": {"cell": {"a": 12.128, "c": 5.711}, "sites": [["Na", "2a", 0, 0, 0], ["Na", "8g", 0.0868, 0.3953, 0.4741], ["Pr", "8g", 0.116, 0.8177, 0.4743], ["Ge", "8g", 0.1018, 0.248, 0.9895], ["O", "8g", 0.0351, 0.2195, 0.7236], ["O", "8g", 0.0458, 0.1723, 0.2205], ["O", "8g", 0.1061, 0.3902, 0.0445], ["O", "8g", 0.2039, 0.7618, 0.0748], ["F", "2b", 0, 0, 0.5]], "relaxed_in": "r²SCAN", "starting_structure": "a calculated one from the Materials Project"}, "values": {"electron_mass_mₑ": 0.48, "electron_masses_by_direction_mₑ": {"in the ab plane": 0.47, "along c": 0.49}, "electron_density_of_states_mass_mₑ": 0.47, "effective_density_of_conduction_states_at_300_K_per_cm3": 8.1e+18, "conduction_bottom_at": "Γ", "distance_to_the_next_conduction_band_eV": 1.48, "hole_mass_mₑ": 12, "hole_masses_by_direction_mₑ": {"in the ab plane": "over 50", "along c": 4.8}, "hole_density_of_states_mass_mₑ": 13, "effective_density_of_valence_states_at_300_K_per_cm3": 1.2e+21, "valence_top_at": "Γ", "distance_to_the_next_valence_band_eV": 0.0}, "ground_state": {"method": "r²SCAN", "program": "our DFT code", "energy_above_hull_meV_per_atom": 3, "magnetic_order_without_4f_moments": "none"}, "notes_on_the_results": {"notes": ["Holes, whose edge lies at Γ: 54 mₑ in the ab plane and 4.80 along c, with a harmonic mean of 12.2. Their density-of-states mass, with all bands and valleys, is 13.3 mₑ. At the edge's own wavevector, the next band lies 0.04 eV lower. Among the states within 0.1 eV of the edge, that vertical distance falls to zero."], "on_the_method": {"known_error": "We have no test on bands as narrow as its holes', whose masses depend strongly on the functional, and whose real carriers often hop as small polarons."}}, "run_times": {"this_property": ["Our DFT code, r²SCAN single point with band energies, 5 runs (30 atoms, 24 k-points): from 17 s (bands at 28 k-points) to 1.7 min (bands at 320 k-points) on 16 vCPUs (AMD EPYC), summing to 4.7 min.", "BoltzTraP2, band interpolation and Boltzmann transport (30 atoms, 9 bands, 215 irreducible k-points): 5 s on 4 vCPUs (AMD EPYC).", "Together these used 76 vCPU-minutes."]}}